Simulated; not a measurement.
{"formula": "Ni9Ga2Ge", "space_group": "P4/mmm", "property": "magnetic moments under pressure", "method": {"name": "r²SCAN, from cells of slightly less and more volume with the shape and atoms relaxed, at 0 K", "program": "dft", "known_error": "In our tests of r²SCAN on three strongly magnetic metals, the net moment's fall with pressure was within 12% of the measured one in two of them, but three times too small in YFe₂, and in 29 crystals whose d ln m/d ln V was 1 or more, another meta-GGA found no magnetic order in half, and typically differed by a factor of two in the rest."}, "caution": "The crystal's structure or ground state is in some doubt; see the notes after the results.", "structure": {"cell": {"a": 3.536, "c": 10.618}, "sites": [["Ni", "1a", 0, 0, 0], ["Ni", "2e", 0, 0.5, 0.5], ["Ni", "2g", 0, 0, 0.3325], ["Ni", "4i", 0, 0.5, 0.1658], ["Ga", "2h", 0.5, 0.5, 0.3339], ["Ge", "1c", 0.5, 0.5, 0]], "relaxed_in": "r²SCAN", "starting_structure": "a calculated one from the Alexandria database"}, "values": {"log_moment_slope_with_log_volume": 1.22, "hydrostatic_bulk_modulus_GPa": 206}, "ground_state": {"method": "r²SCAN", "program": "dft", "energy_above_hull_meV_per_atom": 0, "magnetic_order": "ferromagnetic"}, "notes_on_the_results": {"notes": ["With 2% less and more volume (steps of 0.02 in ln V), and the shape and atoms relaxed, in the same magnetic order, the pressure changes by +4.33 and −3.93 GPa, which is a bulk modulus of 206 GPa. Each 1% of volume changes a by 0.34% and c by 0.32%.", "The integral of the spin density's size, which is 0.29 μB per atom, changes by −2.42% when squeezed and by +2.47% when stretched, so d ln m/d ln V is 1.22. The net moment changes by −0.034 and +0.035 μB per formula unit.", "The remaining notes are on the crystal's structure and ground state.", "DFT often gives a metal weak moments that the real one lacks, so this one's may not be real."]}, "run_times": {"this_property": ["r²SCAN relaxation in a fixed cell, 5 runs (12 atoms, 726 k-points, spin-polarised): from 11 s (1 step) to 32 s (3 steps) on 16 vCPUs, summing to 2.0 min."]}}